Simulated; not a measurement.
{"formula": "TaV3Se8", "space_group": "R-3m", "property": "Bader charges", "method": {"name": "r²SCAN+rVV10, with Bader's analysis of the density", "program": "our DFT code", "known_error": "In our tests on over 100 crystals, our DFT code's and VASP's mean charges of an element differed by 0.01 e in the median, and by about 0.3 e at most, in perchlorates, where our DFT code's match a calculation with all the electrons."}, "notes": ["A Bader charge is not an oxidation state: in a salt it's usually smaller, and in an alloy it also counts how the atoms share the space.", "Our own script averages the atoms' charges, and gives any maximum of the density on a bond between two like atoms of a non-metal or metalloid to those atoms.", "Electrons between the atoms, as in an electride, count as an atom's unless the density has a maximum there.", "The values leave out spin–orbit coupling.", "The remaining notes are on the crystal's structure and ground state.", "Without a U, r²SCAN+rVV10 can turn an insulating sulfide or selenide with moments into a metal, as r²SCAN did GaV₄S₈ in our tests, though most such metals had no gap in HSE06 either.", "r²SCAN+rVV10 can give a metal moments that are too large, or that the real one lacks, and can choose the wrong order."], "caution": "The crystal's structure or ground state is in some doubt; see the notes after the results.", "structure": {"cell": {"a": 6.917, "c": 18.927}, "sites": [["Ta", "3a", 0, 0, 0], ["V", "9e", 0.5, 0, 0], ["Se", "6c", 0, 0, 0.2533], ["Se", "18h", 0.1642, 0.8358, 0.5841]], "relaxed_in": "r²SCAN+rVV10", "starting_structure": "a calculated one from the Alexandria database"}, "values": {"mean_charges_e": {"Ta": 1.87, "V": 1.4, "Se": -0.76}, "mean_basin_volumes_Å3": {"Ta": 12.9, "V": 9.9, "Se": 27.3}}, "ground_state": {"method": "r²SCAN+rVV10", "program": "our DFT code", "energy_above_hull_meV_per_atom": 17, "magnetic_order": "ferromagnetic", "kind_of_order_is_decided_in_this_method": false}, "notes_on_the_results": {"notes": ["The remaining notes are on the crystal's structure and ground state.", "The magnetic order is undecided, since the lowest states are too close to rank with confidence."]}, "run_times": {"this_property": ["Our DFT code, r²SCAN+rVV10 single point with Bader charges (12 atoms, 8×8×8 k-mesh, spin-polarised): 60 s on 16 vCPUs (Intel Xeon)."]}}